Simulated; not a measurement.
{"formula": "V4CP2", "space_group": "P-62m", "property": "phonon-limited electrical resistivity", "method": {"name": "An attempt at harmonic phonons and their coupling to each spin's electrons by linear response in PBEsol, without spin–orbit coupling", "program": "dft", "known_error": "It leaves out magnons and disorder of the spins, and in our tests it gave 0.24 to 0.79 times the measured resistivities of seven magnets that are ordered at 300 K, and Fe's current a polarisation of 21%, against 77% measured in a film (arXiv:2412.20531)."}, "notes": ["It's in PBEsol since we don't run r²SCAN's linear response on magnets."], "caution": "The crystal's structure or ground state is in some doubt; see the notes after the results.", "structure": {"cell": {"a": 9.488, "c": 3.15}, "sites": [["V", "3f", 0.186, 0, 0], ["V", "3f", 0.4665, 0, 0], ["V", "6k", 0.2077, 0.7559, 0.5], ["C", "3g", 0.3304, 0, 0.5], ["P", "1b", 0, 0, 0.5], ["P", "2c", "1/3", "2/3", 0], ["P", "3f", 0.7175, 0, 0]], "relaxed_in": "r²SCAN", "starting_structure": "a calculated one from the Materials Project"}, "values": {"resistivity_300K_microohm_cm": null}, "ground_state": {"method": "r²SCAN", "program": "dft", "energy_above_hull_meV_per_atom": 0, "magnetic_order": "ferromagnetic", "kind_of_order_is_decided_in_this_method": false}, "notes_on_the_results": {"notes": ["No value is given. PBEsol loses its moments, so the response would be of another state than the ground state's. Either state may be the real one.", "The remaining notes are on the crystal's structure and ground state.", "The magnetic order is undecided, since the lowest states are too close to rank with confidence. DFT often gives a metal weak moments that the real one lacks, so this one's may not be real."]}, "run_times": {"this_property": ["PBEsol single point, 2 runs (21 atoms): 44 s (63 k-points, spin-polarised) and 75 s (432 k-points) on 4 vCPUs (Intel Xeon).", "PBEsol single point (21 atoms, 432 k-points, spin-polarised): 14 s on 16 vCPUs (AMD EPYC).", "PBEsol relaxation (21 atoms, 192 k-points, 6 steps): 10 s on 16 vCPUs (AMD EPYC).", "Together these used 14 vCPU-minutes."]}}